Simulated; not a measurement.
{"formula": "C9H4I2OS2", "space_group": "P2_1/c", "property": "electric field gradients and quadrupole couplings", "method": {"name": "r²SCAN+rVV10", "program": "dft", "known_error": "In our tests on 74 crystals, 83 quadrupole couplings of various elements lay typically 10% from the measured ones, and within 25% four times in five, though small ones can be far off."}, "notes": ["The gradients are for atoms at rest. Vzz is the tensor's principal value of largest size. A coupling is the size of eQVzz/h, for the isotope's tabulated quadrupole moment Q (Stone, IAEA, INDC(NDS)-0833, 2021). A site's number counts its element's sites in the structure's order.", "Spin–orbit coupling is left out, which can move the gradients at and beside I. In our tests it moved some heavy elements' by next to nothing, and Bi's in Bi₂Se₃ by over half.", "Our tests had no ²H. Where water or a CH₃, NH₃ or NH₄ group turns, a measured coupling is an average, and can be far smaller.", "The remaining notes are on the crystal's structure and ground state.", "In a crystal of molecules, the gap in r²SCAN+rVV10 was typically 35 to 45% narrower than by G₀W₀ in our tests."], "values": {"sites": {"C1": {"Vzz_1e21_V_per_m2": -2.68, "asymmetry": 0.08}, "C2": {"Vzz_1e21_V_per_m2": 2.07, "asymmetry": 0.32}, "C3": {"Vzz_1e21_V_per_m2": 1.24, "asymmetry": 0.42}, "C4": {"Vzz_1e21_V_per_m2": 1.85, "asymmetry": 0.52}, "C5": {"Vzz_1e21_V_per_m2": 4.21, "asymmetry": 0.11}, "C6": {"Vzz_1e21_V_per_m2": 1.21, "asymmetry": 0.45}, "C7": {"Vzz_1e21_V_per_m2": 1.71, "asymmetry": 0.78}, "C8": {"Vzz_1e21_V_per_m2": 2.16, "asymmetry": 0.35}, "C9": {"Vzz_1e21_V_per_m2": -2.7, "asymmetry": 0.09}, "H1": {"Vzz_1e21_V_per_m2": 2.9, "asymmetry": 0.06, "isotope": "2H", "quadrupole_coupling_size_MHz": 0.201, "highest_NQR_line_MHz": 0.154}, "H2": {"Vzz_1e21_V_per_m2": 2.7, "asymmetry": 0.08, "isotope": "2H", "quadrupole_coupling_size_MHz": 0.187, "highest_NQR_line_MHz": 0.144}, "H3": {"Vzz_1e21_V_per_m2": 2.91, "asymmetry": 0.06, "isotope": "2H", "quadrupole_coupling_size_MHz": 0.201, "highest_NQR_line_MHz": 0.154}, "H4": {"Vzz_1e21_V_per_m2": 2.87, "asymmetry": 0.08, "isotope": "2H", "quadrupole_coupling_size_MHz": 0.198, "highest_NQR_line_MHz": 0.153}, "O": {"Vzz_1e21_V_per_m2": -17.6, "asymmetry": 0.18, "isotope": "17O", "quadrupole_coupling_size_MHz": 10.9, "highest_NQR_line_MHz": 3.24}, "S1": {"Vzz_1e21_V_per_m2": 16.5, "asymmetry": 0.37, "isotope": "33S", "quadrupole_coupling_size_MHz": 27.6, "highest_NQR_line_MHz": 14.1}, "S2": {"Vzz_1e21_V_per_m2": 16.3, "asymmetry": 0.34, "isotope": "33S", "quadrupole_coupling_size_MHz": 27.4, "highest_NQR_line_MHz": 13.9}, "I1": {"Vzz_1e21_V_per_m2": 123, "asymmetry": 0.09, "Vzz_axis": "towards a neighbouring C", "isotope": "127I", "quadrupole_coupling_size_MHz": 2042, "highest_NQR_line_MHz": 612}, "I2": {"Vzz_1e21_V_per_m2": 121, "asymmetry": 0.09, "Vzz_axis": "towards a neighbouring C", "isotope": "127I", "quadrupole_coupling_size_MHz": 2020, "highest_NQR_line_MHz": 605}}}, "structure": {"cell": {"a": 10.045, "b": 11.331, "c": 12.358, "beta": 124.47}, "sites": [["C", "4e", 0.0044, 0.2309, 0.179], ["C", "4e", 0.0636, 0.7086, 0.2536], ["C", "4e", 0.1584, 0.6037, 0.295], ["C", "4e", 0.1626, 0.5496, 0.3972], ["C", "4e", 0.2316, 0.5549, 0.2294], ["C", "4e", 0.3077, 0.6381, 0.1886], ["C", "4e", 0.3416, 0.6146, 0.0964], ["C", "4e", 0.3777, 0.7475, 0.2541], ["C", "4e", 0.464, 0.6978, 0.7144], ["H", "4e", 0.0433, 0.7367, 0.6738], ["H", "4e", 0.0835, 0.1973, 0.6923], ["H", "4e", 0.3667, 0.7178, 0.8303], ["H", "4e", 0.4651, 0.118, 0.7496], ["O", "4e", 0.2325, 0.0519, 0.7129], ["S", "4e", 0.0525, 0.6264, 0.4399], ["S", "4e", 0.4578, 0.7229, 0.0936], ["I", "4e", 0.2599, 0.0217, 0.4618], ["I", "4e", 0.3006, 0.0929, 0.0106]], "relaxed_in": "r²SCAN+rVV10", "starting_structure": "a measured one from the Crystallography Open Database"}, "ground_state": {"method": "r²SCAN+rVV10", "program": "dft", "energy_above_hull_meV_per_atom": 320, "magnetic_order": "none"}, "notes_on_the_results": {"notes": ["By Löwdin's projections, I1's p orbital along the axis of Vzz holds 1.03 electrons, and the two across it 1.93 each on average; I2's p orbital along the axis of Vzz holds 1.03 electrons, and the two across it 1.93 each on average. These counts move charge from anions to cations, so they compare only between sites with like neighbours, and to about 0.03 electron. In our tests such counts followed large changes of a gradient, but not always those of about 10%."]}, "run_times": {"this_property": ["r²SCAN+rVV10 single point with electric field gradients (72 atoms, 36 k-points): 57 s on 16 vCPUs (Intel Xeon).", "r²SCAN+rVV10 single point (72 atoms, 36 k-points): 2.4 min on 16 vCPUs (Intel Xeon).", "Together these used 53 vCPU-minutes."]}}